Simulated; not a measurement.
{"formula": "Co2AuAl3", "space_group": "P4/mmm", "property": "Bader charges", "method": {"name": "r²SCAN, with Bader's analysis of the density", "program": "our DFT code", "known_error": "In our tests on over 100 crystals, our DFT code's and VASP's mean charges of an element differed by 0.01 e in the median, and by about 0.3 e at most, in perchlorates, where our DFT code's match a calculation with all the electrons."}, "notes": ["A Bader charge is not an oxidation state: in a salt it's usually smaller, and in an alloy it also counts how the atoms share the space.", "Our own script averages the atoms' charges, and gives any maximum of the density on a bond between two like atoms of a non-metal or metalloid to those atoms.", "Electrons between the atoms, as in an electride, count as an atom's unless the density has a maximum there.", "The values leave out spin–orbit coupling.", "The remaining notes are on the crystal's structure and ground state.", "r²SCAN puts the magnetic metals Cr, Fe and Co too low in energy beside many of their compounds, so one that has been made can seem unstable, most of all where that element is among its competing phases.", "r²SCAN can give a metal moments that are too large, or that the real one lacks, and can choose the wrong order."], "caution": "The crystal's structure or ground state is in some doubt; see the notes after the results.", "values": {"mean_charges_e": {"Co": -1.99, "Au": -1.62, "Al": 1.87}, "mean_basin_volumes_Å3": {"Co": 18.6, "Au": 22.9, "Al": 6.0}}, "structure": {"cell": {"a": 2.955, "c": 8.929}, "sites": [["Co", "2g", 0, 0, 0.3399], ["Au", "1a", 0, 0, 0], ["Al", "1d", 0.5, 0.5, 0.5], ["Al", "2h", 0.5, 0.5, 0.1982]], "relaxed_in": "r²SCAN", "starting_structure": "a calculated one from the Alexandria database"}, "ground_state": {"method": "r²SCAN", "program": "our DFT code", "energy_above_hull_meV_per_atom": 51, "magnetic_order": "ferromagnetic", "kind_of_order_is_decided_in_this_method": false}, "notes_on_the_results": {"notes": ["The remaining notes are on the crystal's structure and ground state.", "The magnetic order is undecided, since the lowest states are too close to rank with confidence."]}, "run_times": {"this_property": ["Our DFT code, r²SCAN single point with Bader charges (6 atoms, 1,152 k-points, spin-polarised): 59 s on 4 vCPUs (AMD EPYC)."]}}